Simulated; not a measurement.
{"formula": "Na2CdGe2S6", "space_group": "Cc", "property": "relaxed structure and ground state", "method": {"name": "r²SCAN-L", "program": "VASP 6.6.1", "in_general": "The crystal is relaxed with density functional theory in VASP, a plane-wave PAW code, using r²SCAN-L, a meta-GGA functional that takes the density's Laplacian in place of the orbitals' kinetic energy, with spin. DFT starts from a learned potential's guess (PET-MAD or PET-OMat) where that lies near the starting structure, and from the starting structure too where the guess goes far. A few collinear magnetic orders are tried wherever a moment survives, and the relaxation keeps the starting symmetry unless such an order lowers it. All this is at 0 K, for perfectly ordered crystals, without zero-point energy, spin–orbit coupling, a Hubbard U or long-range dispersion forces. VASP gives the energies, forces and stresses, and our own optimiser moves the atoms and the cell, with the stress corrected for the finite cutoff. With moments it converges badly in VASP at these settings. In our tests on 16 small magnets a tenth of its runs failed, and only four crystals had a result after four or more hours on 16 CPUs. Four elements that it doesn't take here converged in it to energies that seem too low by over 0.1 eV per atom, and a compound could do the same.", "caveats": ["In our tests this functional took one or more elements, which it isn't run on, to energies that seem too low by over 0.1 eV per atom. A compound could do the same."]}, "structure": {"cell": {"a": 7.298, "b": 12.667, "c": 11.633, "beta": 98.53}, "sites": [["Na", "4a", 0, 0.0088, 0], ["Na", "4a", 0.109, 0.3005, 0.6364], ["Cd", "4a", 0.1701, 0.251, 0.2897], ["Ge", "4a", 0.0428, 0.6389, 0.5117], ["Ge", "4a", 0.3551, 0.0237, 0.764], ["S", "4a", 0.0935, 0.0556, 0.2753], ["S", "4a", 0.1137, 0.4329, 0.8459], ["S", "4a", 0.307, 0.3426, 0.126], ["S", "4a", 0.347, 0.1871, 0.8162], ["S", "4a", 0.3715, 0.2816, 0.4858], ["S", "4a", 0.39, -0.0015, 0.5746]], "relaxed_in": "r²SCAN-L", "starting_structure": "a measured one from the Crystallography Open Database", "before_relaxation": {"space_group": "Cc", "cell": {"a": 7.312, "b": 12.672, "c": 11.528, "beta": 98.87}, "sites": [["Na", "4a", 0, 0.0115, 0], ["Na", "4a", 0.1003, 0.3, 0.6318], ["Cd", "4a", 0.1667, 0.2487, 0.2923], ["Ge", "4a", 0.0409, 0.6372, 0.5148], ["Ge", "4a", 0.3569, 0.0246, 0.7662], ["S", "4a", 0.0958, 0.0547, 0.2756], ["S", "4a", 0.1126, 0.4341, 0.8487], ["S", "4a", 0.3017, 0.3436, 0.1314], ["S", "4a", 0.3496, 0.1869, 0.8219], ["S", "4a", 0.3713, 0.2794, 0.4874], ["S", "4a", 0.3872, 0.0006, 0.5772]]}}, "values": {"volume_Å3_per_atom": 24.17, "density_g_per_cm3": 3.1, "formation_energy_eV_per_atom": -0.79, "band_gap_eV": 2.53, "least_direct_gap_eV": 2.53, "magnetic_order": "none"}, "measured": ["Measured at an unlisted temperature: a = 7.312 Å, b = 12.672 Å, c = 11.528 Å and β = 98.87° (Li et al., Dalton Transactions, 2017; COD 7041835). The relaxed volume is 0.8% larger. In the measured cell, the relaxed fractional coordinates put every atom within 0.09 Å of its measured place."], "notes_on_the_results": {"notes": ["Relaxed Na₂CdGe₂S₆: space group Cc, 22 atoms in the primitive cell, 24.17 Å³ per atom, 3.10 g/cm³", "Neighbours: Na1 has 6 S at 2.81 to 3.25 Å. Na2 has 5 S at 2.79 to 3.00 Å. Cd has 4 S (1 at 2.54, 2 at 2.55 and 1 at 2.56 Å) [CdS₄ tetrahedron, angles 96 to 120°]. Ge1 and Ge2 have 4 S at 2.16 to 2.29 Å [GeS₄ tetrahedron, angles 97 to 115°]. S1 and S3 have 1 Ge at 2.18 to 2.19 Å, 1 Cd at 2.54 to 2.56 Å and 2 Na at 2.84 to 3.23 Å. S2 and S6 have 2 Ge at 2.26 to 2.29 Å (106 to 109° apart) and 2 Na at 2.85 to 3.25 Å. S4 has 1 Ge at 2.16 Å, 1 Cd at 2.55 Å (Ge–S–Cd 101°) and 1 Na at 2.89 Å. S5 has 1 Ge at 2.19 Å, 1 Cd at 2.55 Å and 2 Na at 2.79 and 2.81 Å. The shortest Cd–Ge distance is 3.52 Å, Ge–Ge 3.64 Å, Na–Ge 3.74 Å and Na–Cd 3.94 Å.", "Formation energy: −0.790 eV per atom, from bcc Na (space group Im-3m), hcp Cd (space group P6_3/mmc), Ge (space group Fd-3m) and orthorhombic S₈ (space group Fddd).", "Magnetism: no moments survive from a start with parallel spins.", "Band gap (r²SCAN-L): 2.53 eV, direct, at Γ."]}, "run_times": {"this_calculation": ["The learned potential PET-MAD, first guess at the structure, which DFT may not use (22 atoms): 12 s on 4 vCPUs (AMD EPYC).", "VASP, r²SCAN-L single point, 2 runs (22 atoms): 5.7 min (12 k-points, spin-polarised, light settings) and 9.9 min (40 k-points) on 16 vCPUs (AMD EPYC).", "The learned potential PET-OMat, finite-difference Hessian to precondition DFT's relaxation (22 atoms): 19 s on 4 vCPUs (AMD EPYC).", "VASP, r²SCAN-L relaxation (22 atoms, 12 k-points, 3 steps): 12 min on 16 vCPUs (AMD EPYC).", "VASP, r²SCAN-L single point with band energies (22 atoms, 24 k-points, bands at 58 k-points): 12 min on 16 vCPUs (AMD EPYC).", "Together these used 11 vCPU-hours."]}}